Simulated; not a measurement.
{"formula": "Ca2AuGe2", "space_group": "C2/m", "property": "electric field gradients and quadrupole couplings", "method": {"name": "r²SCAN", "program": "dft", "known_error": "These runs use's own PAW data, which differ from the ground state's."}, "notes": ["The gradients are for atoms at rest. Vzz is the tensor's principal value of largest size. A coupling is the size of eQVzz/h, for the isotope's tabulated quadrupole moment Q (Stone, IAEA, INDC(NDS)-0833, 2021). A site's number counts its element's sites in the structure's order.", "Spin–orbit coupling is left out, which can move the gradients at and beside Au. In our tests it moved some heavy elements' by next to nothing, and Bi's in Bi₂Se₃ by over half."], "caution": "Some of these results are doubtful; see the notes after them.", "values": {"sites": {"Ca1": {"Vzz_1e21_V_per_m2": 0.55, "asymmetry": 0.07, "isotope": "43Ca", "quadrupole_coupling_size_MHz": 0.539, "highest_NQR_line_MHz": 0.115}, "Ca2": {"Vzz_1e21_V_per_m2": -0.74, "asymmetry": 0.29, "isotope": "43Ca", "quadrupole_coupling_size_MHz": 0.728, "highest_NQR_line_MHz": 0.155}, "Au": {"Vzz_1e21_V_per_m2": 29.7, "asymmetry": 0.15, "Vzz_axis": "at 89° to its shortest bond (to Ge)", "isotope": "197Au", "quadrupole_coupling_size_MHz": 393, "highest_NQR_line_MHz": 197}, "Ge1": {"Vzz_1e21_V_per_m2": 6.83, "asymmetry": 0.2, "isotope": "73Ge", "quadrupole_coupling_size_MHz": 32.4, "highest_NQR_line_MHz": 5.38}, "Ge2": {"Vzz_1e21_V_per_m2": 6.58, "asymmetry": 0.49, "isotope": "73Ge", "quadrupole_coupling_size_MHz": 31.2, "highest_NQR_line_MHz": 5.09}}}, "structure": {"cell": {"a": 10.72, "b": 4.467, "c": 10.757, "beta": 118.54}, "sites": [["Ca", "4i", 0.0231, 0, 0.3315], ["Ca", "4i", 0.1895, 0, 0.108], ["Au", "4i", 0.2662, 0, 0.6632], ["Ge", "4i", 0.3671, 0, 0.4423], ["Ge", "4i", 0.4813, 0, 0.1083]], "relaxed_in": "r²SCAN", "starting_structure": "a calculated one from the Alexandria database"}, "ground_state": {"method": "r²SCAN", "program": "dft", "energy_above_hull_meV_per_atom": 11, "magnetic_order": "none"}, "notes_on_the_results": {"notes": ["By Löwdin's projections in the DFT code, Au's d orbitals hold 9.59 electrons, and dxy + dx²−y² − (dxz + dyz)/2 − dz² is −0.04, with z along the axis of Vzz. These counts move charge from anions to cations, so they compare only between sites with like neighbours, and to about 0.03 electron. A positive imbalance makes Vzz more positive, but uneven p orbitals, which aren't counted, often outweigh it.", "The gradient at Au is less sure than the known error says. Those of linear gold(I) were 11 to 38% too small, and those of square-planar gold(III) up to 1.9 mm/s off, most of all where the measured one is near zero.", "At Ca1, Ca2, Ge1 and Ge2, a coarser mesh of k-points may change the gradient by up to a quarter, or by 0.04 × 10²¹ V/m² where it is small."]}, "run_times": {"this_property": ["r²SCAN single point with electric field gradients (10 atoms, 2,160 k-points): 2.0 min on 16 vCPUs (Intel Xeon).", "r²SCAN single point with electric field gradients on a coarser k-mesh as a check (10 atoms, 960 k-points): 3.3 min on 4 vCPUs (Intel Xeon).", "r²SCAN single point (10 atoms, 450 k-points): 12 s on 16 vCPUs (AMD EPYC).", "Together these used 49 vCPU-minutes."]}}